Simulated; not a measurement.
{"material": "amorphous Co₅₇Fe₂₈B₈Zr₇", "nominal_atomic_percent": {"B": 8.0, "Co": 57.0, "Fe": 28.0, "Zr": 7.0}, "how_its_cells_were_made": "The learned potential PET-OMat-S 1.0 cooled 4 melts of about 100 atoms (starting temperature 2600 to 2900 K) at 71 to 80 K/ps, with its pressure corrected to DFT's, to 45% of their starting temperature, and then to 300 K in a few ps. VASP, in r²SCAN at one k-point, with collinear spin from a ferromagnetic start, then relaxed each glass's atoms and volume at 0 K. So fast a quench leaves more disorder than a real glass has, and the composition may really crystallise or unmix.", "cell": "Number 2 of 4. One cell's values scatter about the glass's.", "atoms_in_the_cell": {"B": 8, "Co": 58, "Fe": 28, "Zr": 7}, "structure": {"method": "A learned potential's quench, relaxed in r²SCAN by VASP.", "cubic_cell_side_angstrom": 10.538, "positions_angstrom": {"B": [[0.83, 1.01, 4.43], [10.47, 2.37, 7.11], [1.31, 8.98, 2.13], [1.71, 6.11, 5.86], [6.49, 3.47, 10.4], [5.11, 1.52, 3.0], [3.11, 2.72, 7.78], [0.56, 3.84, 1.88]], "Co": [[6.24, 6.37, 4.27], [1.29, 3.59, 8.04], [7.6, 9.08, 0.52], [2.96, 9.51, 7.7], [0.15, 4.47, 5.75], [6.35, 1.67, 7.21], [8.67, 1.76, 7.97], [6.14, 0.0, 5.67], [1.58, 0.4, 2.67], [2.11, 6.94, 2.55], [8.16, 6.35, 2.06], [1.02, 8.21, 8.54], [8.73, 6.35, 6.4], [4.58, 4.53, 4.93], [4.22, 3.93, 0.56], [10.2, 7.6, 2.34], [9.64, 8.47, 6.52], [10.28, 0.55, 6.04], [5.53, 5.12, 9.4], [9.11, 0.03, 9.89], [4.33, 3.36, 2.76], [6.25, 7.65, 1.98], [0.39, 6.92, 4.64], [3.29, 9.18, 1.45], [10.35, 5.32, 3.05], [3.04, 1.88, 4.0], [2.16, 2.62, 1.67], [5.2, 8.98, 10.47], [8.54, 7.51, 4.31], [6.99, 0.94, 3.56], [5.39, 9.83, 7.78], [1.48, 2.44, 5.78], [8.0, 4.99, 10.35], [8.06, 0.78, 1.43], [6.62, 6.96, 10.37], [2.76, 4.58, 6.53], [2.34, 8.79, 3.91], [3.34, 4.71, 8.86], [2.24, 0.01, 5.46], [3.88, 0.24, 9.46], [4.36, 7.97, 3.12], [4.38, 5.68, 2.73], [6.17, 2.31, 1.46], [6.86, 4.53, 6.2], [3.09, 8.18, 9.65], [0.33, 2.69, 3.52], [2.49, 2.45, 9.84], [6.99, 3.49, 8.46], [2.88, 6.85, 7.52], [0.04, 1.82, 9.2], [4.75, 2.58, 9.3], [10.41, 10.09, 8.08], [0.54, 3.73, 10.41], [5.77, 10.19, 1.95], [8.5, 2.53, 10.28], [7.15, 8.63, 8.77], [5.01, 7.57, 8.46], [4.15, 6.65, 0.52]], "Fe": [[6.48, 3.99, 3.66], [7.98, 10.25, 7.36], [4.23, 10.39, 3.91], [9.49, 0.82, 3.29], [5.02, 6.07, 6.71], [8.6, 5.05, 4.51], [3.37, 6.71, 4.87], [10.04, 9.75, 1.41], [4.86, 3.56, 7.12], [4.01, 1.06, 6.64], [10.47, 1.72, 1.11], [2.25, 5.06, 1.03], [8.16, 9.2, 2.72], [1.3, 7.59, 0.49], [0.35, 6.36, 7.27], [5.38, 2.26, 4.98], [1.33, 5.82, 9.38], [6.26, 8.83, 4.12], [1.78, 1.08, 7.77], [6.19, 5.06, 1.4], [3.95, 1.12, 1.21], [0.03, 9.33, 4.12], [7.21, 6.12, 8.13], [1.54, 8.38, 6.15], [4.34, 8.64, 5.89], [6.92, 8.03, 6.42], [10.15, 5.62, 0.77], [8.32, 9.91, 5.03]], "Zr": [[9.37, 7.6, 9.62], [2.11, 4.53, 3.88], [8.57, 3.47, 2.14], [9.41, 4.38, 8.25], [6.52, 0.81, 9.75], [1.53, 10.37, 10.36], [8.46, 2.39, 5.44]]}}, "density": {"method": "The volume that VASP's r²SCAN gave after the learned potential's quench.", "known_error": "Against 31 measured amorphous metals it was 3% high on average, and its root-mean-square error in a change was 9%.", "g_per_cm3": 8.1}}